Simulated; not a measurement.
{"formula": "In3Ga13", "space_group": "Pmm2", "property": "relaxed structure and formation energy", "method": {"name": "r²SCAN", "program": "dft", "known_error": "On alloys and other crystals with few anions or none in our tests, it missed measured formation enthalpies by 0.05 eV per atom and volumes by 1.5% on average. Its competing phases and elements may have used any of our builds. Put on one zero, their energies agreed within 0.13 meV per atom in nine of ten, but about one magnetic run in fifty ended in another state."}, "notes": ["DFT took every step of the relaxation. No distortion of lower symmetry was looked for, except any that an order of spins or orbitals brings, so the crystal may be unstable against one.", "The hull is built from a list of measured and predicted phases of these elements, in the same method. Most of those were relaxed by a learned potential and then loosely by DFT, which in a few left the potential's cell as it was.", "The states at the Fermi level are averaged over about 0.1 eV.", "A label such as In1 counts that element's sites, in the structure's order.", "The formation energy is relative to tetragonal In and α-Ga."], "caution": "Some of these results are doubtful; see the notes after them.", "values": {"formation_energy_eV_per_atom": 0.089, "energy_above_hull_meV_per_atom": 89, "cohesive_energy_eV_per_atom": 2.67, "band_gap_eV": 0.0, "states_at_fermi_level_per_eV_per_atom": 0.37, "unenhanced_sommerfeld_coefficient_mJ_per_K2_per_mol_of_atoms": 0.88, "density_g_per_cm3": 6.52, "volume_Å3_per_atom": 19.9, "magnetic_order": "none", "dimensions_of_bonding": 3, "is_polar": true, "nearest_neighbours_Å": {"Ga–Ga": 2.65, "In–Ga": 2.89}, "neighbours": {"In1": "9 Ga at 2.94 to 3.13 Å", "In2": "8 Ga at 2.89 to 3.14 Å", "Ga1": "8 Ga (2 at 2.84, 4 at 2.85 and 2 at 2.86 Å) and 1 In at 3.11 Å", "Ga2": "7 Ga (4 at 2.81, 2 at 2.84 and 1 at 2.96 Å) and 2 In at 2.91 Å", "Ga3": "5 Ga (4 at 2.74 and 1 at 2.96 Å) and 4 In (2 at 2.89 and 2 at 2.94 Å)", "Ga4": "7 Ga at 2.73 to 3.14 Å and 2 In at 3.02 Å", "Ga5": "7 Ga at 2.65 to 3.14 Å and 2 In at 3.14 Å", "Ga6": "6 Ga at 2.75 to 3.08 Å and 3 In (2 at 2.89 and 1 at 2.95 Å)", "Ga7": "7 Ga at 2.65 to 2.99 Å and 1 In at 3.13 Å"}, "shortest_distances_of_other_pairs_Å": {"In–In": 3.73}, "lowest_mixture_of_other_formulas": [{"formula": "Ga", "share_of_atoms": 0.812}, {"formula": "In", "share_of_atoms": 0.188}], "energy_above_that_mixture_meV_per_atom": 89}, "structure": {"cell": {"a": 5.672, "b": 7.981, "c": 7.032}, "sites": [["In", "1a", 0, 0, 0], ["In", "2h", 0.5, 0.2581, 0.1802], ["Ga", "1a", 0, 0, 0.4424], ["Ga", "1c", 0.5, 0, 0.4718], ["Ga", "1c", 0.5, 0, 0.8921], ["Ga", "2f", 0.2411, 0.5, 0.9236], ["Ga", "2f", 0.2648, 0.5, 0.4769], ["Ga", "2g", 0, 0.3068, 0.2334], ["Ga", "4i", 0.2366, 0.2271, 0.6904]], "relaxed_in": "r²SCAN", "before_relaxation": {"source": "a calculated one from the Alexandria database", "space_group": "Pm", "cell": {"a": 6.221, "b": 8.325, "c": 6.377, "beta": 97.4}, "sites": [["In", "1a", 0, 0, 0], ["In", "2c", 0.3261, 0.2786, 0.7967], ["Ga", "1a", 0.079, 0, 0.5269], ["Ga", "1a", 0.5208, 0, 0.0578], ["Ga", "1a", 0.594, 0, 0.6052], ["Ga", "1b", 0.0206, 0.5, 0.494], ["Ga", "1b", 0.1253, 0.5, 0.0891], ["Ga", "1b", 0.5255, 0.5, 0.4759], ["Ga", "1b", 0.6605, 0.5, 0.0746], ["Ga", "2c", 0.3042, 0.2202, 0.3029], ["Ga", "2c", 0.7817, 0.2236, 0.3138], ["Ga", "2c", 0.8202, 0.3002, 0.7749]]}}, "notes_on_the_results": {"notes": ["The crystal's relaxation began in space group Pm with 16 atoms in the primitive cell, and ended within 0.03 Å of the higher symmetry of space group Pmm2.", "Started from a learned potential's guess instead, DFT relaxes the crystal into another form, which isn't clearly lower.", "Another structure of this formula, one from Alexandria in space group Pm, lies 22 meV per atom above the crystal.", "No moments survive from a start with parallel spins."]}, "run_times": {"relaxation_and_ground_state": ["The learned potential PET-MAD, first guess at the structure, which DFT may not use (16 atoms): 19 s on 4 vCPUs (Intel Xeon).", "r²SCAN single point, 3 runs (16 atoms): from 12 s (90 k-points, light settings) to 56 s (36 k-points, spin-polarised) on 4 vCPUs, summing to 1.8 min.", "r²SCAN single point, 4 runs (16 atoms): from 10 s (120 k-points, light settings) to 21 s (280 k-points) on 16 vCPUs, summing to 67 s.", "r²SCAN relaxation, 8 runs (16 atoms): from 29 s (48 k-points, 11 steps) to 1.9 min (120 k-points, 23 steps) on 16 vCPUs, summing to 7.3 min.", "r²SCAN single point with band energies (16 atoms, 144 k-points, bands at 224 k-points): 1.9 min on 16 vCPUs (Intel Xeon).", "Together these used 2.9 vCPU-hours."]}}